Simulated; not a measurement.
{"formula": "Y2NiB10", "space_group": "Pbam", "property": "Bader charges", "method": {"name": "r²SCAN, with Bader's analysis of the density", "program": "our DFT code", "known_error": "In our tests on over 100 crystals, our DFT code's and VASP's mean charges of an element differed by 0.01 e in the median, and by about 0.3 e at most, in perchlorates, where our DFT code's match a calculation with all the electrons."}, "notes": ["A Bader charge is not an oxidation state: in a salt it's usually smaller, and in an alloy it also counts how the atoms share the space.", "Our own script averages the atoms' charges, and gives any maximum of the density on a bond between two like atoms of a non-metal or metalloid to those atoms.", "Electrons between the atoms, as in an electride, count as an atom's unless the density has a maximum there."], "structure": {"cell": {"a": 5.536, "b": 11.062, "c": 4.139}, "sites": [["Y", "4g", 0.1855, 0.3626, 0], ["Ni", "2b", 0, 0, 0.5], ["B", "4h", 0.0279, 0.186, 0.5], ["B", "4h", 0.1268, 0.5408, 0.5], ["B", "4h", 0.1604, 0.6985, 0.5], ["B", "8i", 0.2, 0.1142, 0.1988]], "relaxed_in": "r²SCAN", "starting_structure": "a calculated one from the Materials Project"}, "values": {"mean_charges_e": {"Y": 1.92, "Ni": -0.05, "B": -0.38}, "mean_basin_volumes_Å3": {"Y": 13.9, "Ni": 11.2, "B": 8.8}}, "ground_state": {"method": "r²SCAN", "program": "our DFT code", "energy_above_hull_meV_per_atom": 0, "magnetic_order": "none"}, "run_times": {"this_property": ["Our DFT code, r²SCAN single point with Bader charges (26 atoms, 378 k-points): 31 s on 16 vCPUs (AMD EPYC)."]}}